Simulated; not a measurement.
{"formula": "Rb2NpF6", "space_group": "P-31m", "property": "relaxed structure and formation energy", "method": {"name": "r²SCAN+U (U = 1 eV on Np)", "program": "dft", "known_error": "On 18 oxides and halides of Np and Pu in our tests, each left out of the fit of its elements' energies, it missed measured formation enthalpies by 0.04 eV per atom on average, but, partly against estimated enthalpies, it put some halides 0.05 to 0.27 too low."}, "notes": ["A learned potential took the relaxation's first steps, and DFT finished it. No distortion of lower symmetry was looked for, except any that an order of spins or orbitals brings, so the crystal may be unstable against one.", "The values with spin–orbit coupling rest on a further run, with no atom moved and the spins started along c. All the others leave it out.", "The hull is built from a list of measured and predicted phases of these elements, in the same method. Most of those were relaxed by a learned potential and then loosely by DFT, which in a few left the potential's cell as it was.", "The energies of the metals with a U, and of O₂, F₂ and Cl₂, each have a shift that is fitted to measured formation enthalpies.", "In our tests on halides, partly against estimated enthalpies, the method favoured trivalent Np too much, by up to 0.25 eV per atom, which bears on the energy above the hull.", "The formation energy is relative to bcc Rb, Np's fitted energy and F₂'s fitted energy.", "The moments on neptunium are the spins alone, without the orbital moment, which opposes the spin and is usually as large or larger. The real moments on neptunium, and their order, may be quite different, or they may vanish.", "Neptunium has no stable isotope, so this crystal is radioactive.", "The formation energy isn't corrected for spin–orbit coupling.", "In our tests on NpO₂ and PuO₂, the gap in r²SCAN+U was 0.9 to 1.4 eV too narrow (against the measured gaps in McCleskey et al., J. Appl. Phys. 113, 013515, 2013).", "With spin–orbit coupling a gap in r²SCAN+U is usually too narrow, so it needn't be nearer the real one than the gap without.", "r²SCAN+U can choose the wrong magnetic order, or give one to a crystal that really has none."], "caution": "Some of these results are doubtful; see the notes after them.", "values": {"formation_energy_eV_per_atom": -3.558, "energy_above_hull_meV_per_atom": 54, "band_gap_eV": 2.98, "gap_is_direct": true, "least_direct_gap_eV": 2.98, "density_g_per_cm3": 4.39, "volume_Å3_per_atom": 21.93, "magnetic_order": "ferromagnetic", "kind_of_order_is_decided_in_this_method": false, "net_moment_μB_per_formula_unit": 3.0, "band_gap_with_spin_orbit_eV": 2.79, "dimensions_of_bonding": 3, "is_polar": false, "nearest_neighbours_Å": {"Np–F": 2.18, "Rb–F": 2.8}, "neighbours": {"Rb": "6 F at 2.80 Å [RbF₆ octahedron, angles 72 to 98°]", "Np": "6 F at 2.18 Å [NpF₆ octahedron]", "F": "1 Np at 2.18 Å and 2 Rb at 2.80 Å"}, "shortest_distances_of_other_pairs_Å": {"Rb–Rb": 3.82}, "lowest_mixture_of_other_formulas": [{"formula": "Rb3NpF7", "space_group": "Cm", "share_of_atoms": 0.764, "formation_energy_eV_per_atom": -3.484, "structure_is_from": "OQMD"}, {"formula": "RbNp3F13", "space_group": "Pmc2_1", "share_of_atoms": 0.236, "formation_energy_eV_per_atom": -3.896, "structure_is_by_analogy": true}], "energy_above_that_mixture_meV_per_atom": 23}, "structure": {"cell": {"a": 6.624, "c": 5.193}, "sites": [["Rb", "2c", "1/3", "2/3", 0], ["Np", "1b", 0, 0, 0.5], ["F", "6k", 0.2728, 0, 0.2659]], "relaxed_in": "r²SCAN+U (U = 1 eV on Np)", "before_relaxation": {"source": "a calculated one from the Alexandria database", "space_group": "P-31m", "cell": {"a": 6.657, "c": 5.301}, "sites": [["Rb", "2c", "1/3", "2/3", 0], ["Np", "1b", 0, 0, 0.5], ["F", "6k", 0.2715, 0, 0.2702]]}}, "notes_on_the_results": {"notes": ["The lowest orders that were compared lie within 1 meV per magnetic atom of each other, so in this method the crystal would order only below about 10 K, if at all, unless other pairs of spins couple more strongly.", "The crystal lies 54 meV per atom above another structure of this formula, one built by analogy with a form of Rb₂UF₆, in space group Cmcm. That structure has a formation energy of −3.613 eV per atom and 17.5 Å³ per atom, and is listed with 18 atoms in its primitive cell. On its own mesh of k-points, that structure's gap is 2.4 eV in r²SCAN+U (a full calculation may find another magnetic order, and a gap that differs by about 1 eV).", "The magnetic order is undecided, since the lowest states are too close to rank with confidence.", "Occupations of the f shells' natural orbitals, out of 1 for each spin, with U = 1 eV on Np: Np, majority 1.00 × 3, 0.12, 0.11 × 2, 0.00 and minority 0.09 × 3, 0.03 × 3, 0.00. These 5f orbitals are found without spin–orbit coupling, which would mix them, so the real states are combinations of them.", "The electrons with a U may settle in several states, and this is the lowest that a search found in this cell.", "The band gap is direct, at A. Both edges of the gap belong to the majority spin. The conduction bands are as low at L, to within 0.01 eV."]}, "run_times": {"relaxation_and_ground_state": ["The learned potential PET-OMat, first guess at the structure, which DFT may not use (9 atoms): 11 s on 4 vCPUs (AMD EPYC).", "r²SCAN+U single point, 16 runs: from 12 s (9 atoms, 80 k-points, light settings) to 92 s (9 atoms, 80 k-points, spin-polarised) on 4 vCPUs (Intel Xeon), summing to 9.2 min.", "r²SCAN+U single point, 2 runs (18 atoms, spin-polarised): 15 s (40 k-points, light settings) and 24 s (144 k-points) on 16 vCPUs (Intel Xeon).", "r²SCAN+U search for the lowest filling of the orbitals, 2 runs (9 atoms, 12 k-points, spin-polarised, light settings): 11 to 61 s each on 4 vCPUs (Intel Xeon).", "r²SCAN+U relaxation (9 atoms, 80 k-points, spin-polarised, 7 steps): 2.0 min on 4 vCPUs (Intel Xeon).", "r²SCAN+U single point with band energies, 2 runs (9 atoms, 288 k-points, spin-polarised): 19 s (bands at 56 k-points) and 24 s (bands at 47 k-points) on 16 vCPUs (Intel Xeon).", "r²SCAN+U single point with band energies (9 atoms, 36 k-points, bands at 12 k-points, spin-polarised): 22 s on 4 vCPUs (Intel Xeon).", "r²SCAN+U+SOC single point with band energies (9 atoms, 36 k-points, bands at 12 k-points): 72 s on 4 vCPUs (Intel Xeon).", "r²SCAN+U+SOC single point with band energies (9 atoms, 36 k-points, with a search for the band edges over many further k-points): 64 s on 16 vCPUs (Intel Xeon).", "Together these used 95 vCPU-minutes."]}}